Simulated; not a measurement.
{"formula": "LiAl(CN2)2", "space_group": "Pbcn", "property": "elastic stiffness", "method": {"name": "r²SCAN, from the stresses under strains of about 1% with the atoms relaxed, at 0 K", "program": "dft", "known_error": "In our tests of r²SCAN on semiconductors and insulators without moments, the bulk modulus was typically 6% from the measured one (167 crystals), and the shear modulus 4%, mostly too high (57)."}, "notes": ["The constants are the independent ones, in Voigt's notation, with x along a and y in the plane of a and b.", "The first three moduli are a polycrystal's, as Hill's means of Reuss's and Voigt's bounds, and they give the sound speeds and the Debye temperature. The hydrostatic bulk modulus is a single crystal's, in the limit of zero pressure. The minimum conductivity is Cahill's estimate of what vibrations alone would carry in the same solid fully disordered, at high temperature, and isn't the crystal's.", "An elastically stable crystal can still have unstable vibrations.", "The remaining notes are on the crystal's structure and ground state.", "The gap in r²SCAN is typically 20 to 30% too narrow, by our tests."], "caution": "Some of these results are doubtful; see the notes after them.", "structure": {"cell": {"a": 9.17, "b": 6.406, "c": 5.381}, "sites": [["Li", "4c", 0, 0.1177, 0.25], ["Al", "4c", 0, 0.6216, 0.25], ["C", "8d", 0.2464, 0.3697, 0.088], ["N", "8d", 0.1138, 0.3986, 0.0659], ["N", "8d", 0.1238, 0.1549, 0.6081]], "relaxed_in": "r²SCAN", "starting_structure": "a calculated one from the Materials Project"}, "values": {"bulk_modulus_GPa": 105, "shear_modulus_GPa": 48.0, "young_modulus_GPa": 125, "poisson_ratio": 0.3, "elastically_stable": true, "elastic_constants_GPa": {"C11": 474, "C12": 73.9, "C13": 49.2, "C22": 119, "C23": 46.7, "C33": 161, "C44": 52.9, "C55": 24.7, "C66": 22.6}, "density_g_per_cm3": 2.39, "hydrostatic_bulk_modulus_GPa": 89.3, "bulk_modulus_bounds_GPa": [89.3, 122], "shear_modulus_bounds_GPa": [36.9, 59.0], "universal_anisotropy_index": 3.4, "bulk_over_shear_modulus": 2.2, "young_moduli_along_x_y_z_GPa": [426, 97.6, 142], "linear_compressibilities_along_x_y_z_per_TPa": [0.69, 6.35, 4.15], "longitudinal_sound_speed_km_per_s": 8.41, "transverse_sound_speed_km_per_s": 4.47, "mean_sound_speed_km_per_s": 5.0, "debye_temperature_K": 694, "minimum_lattice_thermal_conductivity_W_per_m_K": 2.1}, "ground_state": {"method": "r²SCAN", "program": "dft", "energy_above_hull_meV_per_atom": 0, "magnetic_order": "none"}, "notes_on_the_results": {"notes": ["The crystal is so anisotropic that its polycrystal's moduli are only a rough guide."]}, "run_times": {"this_property": ["r²SCAN relaxation in a fixed cell for the elastic constants, 7 runs (32 atoms, 72 k-points): from 9 s (3 steps) to 22 s (5 steps) on 16 vCPUs (AMD EPYC), summing to 2.1 min."]}}